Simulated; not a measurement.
{"formula": "CuMnTeS", "space_group": "R3m", "property": "relaxed structure and formation energy", "method": {"name": "r²SCAN", "program": "dft", "known_error": "On magnetic metals in our tests, it missed measured formation enthalpies by 0.08 eV per atom and volumes by 2% on average. Its competing phases and elements may have used any of our builds. Put on one zero, their energies agreed within 0.13 meV per atom in nine of ten, but about one magnetic run in fifty ended in another state."}, "notes": ["A learned potential took the relaxation's first steps, and DFT finished it. No distortion of lower symmetry was looked for, except any that an order of spins or orbitals brings, so the crystal may be unstable against one.", "The values with spin–orbit coupling rest on a further run, with no atom moved and the spins started along c. All the others leave it out.", "The hull is built from a list of measured and predicted phases of these elements, in the same method. Most of those were relaxed by a learned potential and then loosely by DFT, which in a few left the potential's cell as it was.", "In our tests the cohesive energies of 22 transition metals missed by 0.4 eV per atom on average, and a compound carries its elements' errors in proportion.", "The states at the Fermi level are averaged over about 0.1 eV.", "Our list of phases has no other structure of this formula, so none was compared.", "A non-collinear magnetic order, of which none was calculated, may be lower.", "Without a U, r²SCAN can turn an insulating sulfide or selenide with moments into a metal, as r²SCAN did GaV₄S₈ in our tests, though most such metals had no gap in HSE06 either.", "r²SCAN can give a metal moments that are too large, or that the real one lacks, and can choose the wrong order."], "caution": "Some of these results are doubtful; see the notes after them.", "values": {"formation_energy_eV_per_atom": -0.529, "energy_above_hull_meV_per_atom": 77, "cohesive_energy_eV_per_atom": 3.62, "band_gap_eV": 0.0, "states_at_fermi_level_per_eV_per_atom": 0.49, "unenhanced_sommerfeld_coefficient_mJ_per_K2_per_mol_of_atoms": 1.15, "density_g_per_cm3": 4.99, "volume_Å3_per_atom": 23.13, "magnetic_order": "antiferromagnetic", "kind_of_order_is_decided_in_this_method": true, "net_moment_μB_per_formula_unit": 0.0, "formation_energy_with_spin_orbit_eV_per_atom": -0.527, "band_gap_with_spin_orbit_eV": 0.0, "states_at_fermi_level_with_spin_orbit_per_eV_per_atom": 0.48, "dimensions_of_bonding": 3, "is_polar": true, "nearest_neighbours_Å": {"Cu–S": 2.26, "Mn–S": 2.39, "Cu–Te": 2.54}, "neighbours": {"Cu": "1 S at 2.26 Å and 3 Te at 2.54 Å [CuSTe₃ tetrahedron, angles 103 to 115°]", "Mn": "3 S at 2.39 Å and 1 Te at 2.75 Å [MnS₃Te tetrahedron]", "Te": "3 Cu at 2.54 Å and 1 Mn at 2.75 Å", "S": "1 Cu at 2.26 Å and 3 Mn at 2.39 Å"}, "shortest_distances_of_other_pairs_Å": {"Cu–Mn": 3.73, "Cu–Cu": 3.97, "Mn–Mn": 3.97}, "lowest_mixture_of_other_formulas": [{"formula": "CuTe", "space_group": "C2/m", "share_of_atoms": 0.5, "formation_energy_eV_per_atom": -0.091, "structure_is_from": "our own calculations"}, {"formula": "MnS", "space_group": "F-43m", "share_of_atoms": 0.5, "formation_energy_eV_per_atom": -1.12, "structure_is_from": "the Materials Project"}], "energy_above_that_mixture_meV_per_atom": 77}, "structure": {"cell": {"a": 3.969, "c": 20.346}, "sites": [["Cu", "3a", 0, 0, 0], ["Mn", "3a", 0, 0, 0.4779], ["Te", "3a", 0, 0, 0.6132], ["S", "3a", 0, 0, 0.1112]], "relaxed_in": "r²SCAN", "before_relaxation": {"source": "a calculated one from the Alexandria database", "space_group": "R3m", "cell": {"a": 4.025, "c": 19.998}, "sites": [["Cu", "3a", 0, 0, 0], ["Mn", "3a", 0, 0, 0.4787], ["Te", "3a", 0, 0, 0.6132], ["S", "3a", 0, 0, 0.1132]]}}, "notes_on_the_results": {"notes": ["Through its 3 Te and 1 S, Cu shares corners with 6 Cu (Cu–Te–Cu 103°) and 6 Mn. Through its 1 Te and 3 S, Mn shares corners with 6 Cu and 6 Mn (Mn–S–Mn 112°).", "The formation energy is relative to fcc Cu, antiferromagnetic δ-Mn (lower in r²SCAN than its usual form), trigonal Te and orthorhombic S₈.", "The CuTe in the mixture lies 12 meV per atom below a measured form, which is in space group Pmmn (COD 1526237).", "The MnS in the mixture lies 45 meV per atom below its usual form, which is in space group Fm-3m (COD 9008675).", "In its magnetic order, a distortion strains the crystal by up to 1.5% and shifts atoms by up to 0.01 Å, which is averaged out in the structure that is given."]}, "run_times": {"relaxation_and_ground_state": ["The learned potential PET-OMat, first guess at the structure, which DFT may not use (4 atoms): 13 s on 4 vCPUs (Intel Xeon).", "r²SCAN single point, 6 runs (spin-polarised): from 8 s (4 atoms, 108 k-points) to 26 s (4 atoms, 1,600 k-points, light settings) on 4 vCPUs (AMD EPYC), summing to 96 s.", "r²SCAN single point, 9 runs (spin-polarised): from 9 s (8 atoms, 250 k-points, light settings) to 1.9 min (16 atoms, 784 k-points) on 16 vCPUs (AMD EPYC), summing to 6.9 min.", "r²SCAN relaxation (4 atoms, 500 k-points, spin-polarised, 6 steps): 31 s on 4 vCPUs (AMD EPYC).", "r²SCAN relaxation, 4 runs (spin-polarised): from 26 s (4 atoms, 2,704 k-points, 5 steps) to 2.6 min (16 atoms, 784 k-points, 4 steps) on 16 vCPUs (AMD EPYC), summing to 4.5 min.", "r²SCAN single point with band energies (8 atoms, 1,568 k-points, bands at 333 k-points, spin-polarised): 73 s on 16 vCPUs (AMD EPYC).", "r²SCAN single point with density of states (8 atoms, 96 k-points, 768-point k-mesh for the density of states, spin-polarised): 15 s on 16 vCPUs (AMD EPYC).", "r²SCAN+SOC single point with density of states (8 atoms, 96 k-points, 768-point k-mesh for the density of states): 43 s on 16 vCPUs (AMD EPYC).", "Together these used 3.8 vCPU-hours."]}}